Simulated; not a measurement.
{"formula": "CsU(AsO4)2", "space_group": "P-3m1", "property": "magnetic ground state among collinear orders", "method": {"name": "r²SCAN+U (U = 1 eV on uranium)", "program": "dft", "known_error": "On oxides and halides of Ce and uranium we have tested it on only two measured magnets, which are too few to give its error."}, "notes": ["The moments are spins alone, and a site's is that within a sphere whose radius is about 0.4 of its atom's shortest bond.", "The values with spin–orbit coupling rest on a further run, with no atom moved and the spins started along c. All the others leave it out. A small change in an actinide's spin doesn't show that the coupling matters little.", "The moments on uranium are the spins alone, without the orbital moment, which opposes the spin and is usually as large or larger. The real moments on uranium, and their order, may be quite different, or they may vanish.", "In our tests on UO₂, CeO₂ and CeF₃, the gap in r²SCAN+U was about 1 to 3 eV too narrow (against the measured gaps in Chen and Kaltsoyannis, J. Phys. Chem. C 126, 11426, 2022; Lukens et al., Chemical Science, 2023; and Itoh et al., Journal of Luminescence, 2009).", "With spin–orbit coupling a gap in r²SCAN+U is usually too narrow, so it needn't be nearer the real one than the gap without.", "The nearest spins form triangles, whose three spins can't all be opposed. So a non-collinear order, which this search leaves out, may be lower."], "caution": "Some of these results are doubtful; see the notes after them.", "structure": {"cell": {"a": 5.682, "c": 8.784}, "sites": [["Cs", "1a", 0, 0, 0], ["U", "1b", 0, 0, 0.5], ["As", "2d", "1/3", "2/3", 0.2779], ["O", "2d", "1/3", "2/3", 0.0928], ["O", "6i", 0.1742, 0.8258, 0.3555]], "relaxed_in": "r²SCAN+U (U = 1 eV on uranium)", "starting_structure": "a calculated one from the Alexandria database"}, "values": {"magnetic_order": "antiferromagnetic", "kind_of_order_is_decided_in_this_method": false, "net_moment_μB_per_formula_unit": 0.0, "site_moments_μB": {"U": [0.89, -0.89]}, "with_spin_orbit": {"sizes_of_spin_moments_μB": {"U": 0.82}}, "without_it_on_the_same_k_points": {"sizes_of_spin_moments_μB": {"U": 0.89}}, "list_of_orders": [{"order": "the ground state's order (spins opposed in 2/3 of the U–U pairs at 5.68 Å and all at 8.78 Å)", "energy_meV_per_magnetic_atom": -0.3}, {"order": "spins opposed in 2/3 of the U–U pairs at 5.68 Å and none at 8.78 Å", "energy_meV_per_magnetic_atom": -0.3}, {"order": "parallel spins", "energy_meV_per_magnetic_atom": 0}, {"order": "spins opposed in none of the U–U pairs at 5.68 Å and all at 8.78 Å", "energy_meV_per_magnetic_atom": 0.0}]}, "ground_state": {"method": "r²SCAN+U", "program": "dft", "energy_above_hull_meV_per_atom": 20}, "notes_on_the_results": {"notes": ["By their coarse meshes of k-points, the list's energies can be several meV off.", "The lowest orders that were compared lie within 1 meV per magnetic atom of each other, so in this method the crystal would order only below about 10 K, if at all, unless other pairs of spins couple more strongly.", "The magnetic order is undecided, since the lowest states are too close to rank with confidence. One of them has a net moment of 1.0 μB per formula unit, and the values are for another. Spins are opposed in 2/3 of the U–U pairs at 5.68 Å. The spins form alternating (011) layers, 4.3 Å apart.", "This is the lowest state found from five collinear starts. The list's distances and energies, per U, are from rougher runs with fewer k-points, on the structure relaxed from parallel spins. With the full k-points, and relaxed only where that promised a gain, this state lies 0.3 meV per U below parallel spins. Relaxing this order promised next to no gain, so its structure is the one to which the parallel start relaxed. The gap depends on the order: in r²SCAN+U and on the same k-points, another state, with a net moment of 1.0 μB per formula unit, has a gap that is 0.09 eV narrower. The list leaves out the state without moments, which lies at +905.", "The electrons with a U may settle in several states, and this is the lowest that a search found in this cell."]}}